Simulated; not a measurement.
{"material": "amorphous Si₅₄Al₄₆ oxide", "family": "silicate glasses and oxynitrides", "design": {"base": "Si", "second": "Al", "second_percent": 46, "third": null, "third_percent": 0, "fourth": null, "fourth_percent": 0, "nitrogen": 0}, "nominal_atomic_percent": {"Al": 16.61, "O": 63.9, "Si": 19.49}, "method": "The learned potential PET-MAD-S 1.6 cooled 6 melts of about 97 atoms (starting temperature 3800 to 4200 K) at 84 to 92 K/ps, with its pressure corrected to DFT's, to 45% of their starting temperature, and then to 300 K in a few ps. r²SCAN+rVV10 then relaxed each glass's atoms and volume at 0 K. Springs kept the hot anions from pairing. So fast a quench leaves more disorder than a real glass has, and the composition may really crystallise or unmix. VASP then calculated the cells in r²SCAN+rVV10 at one k-point, without spin. A cell counts as relaxed if no force is over 0.15 eV/Å. A learned potential proposes how the ions follow a strain or a field, and directions in which it slides are pinned. That can leave one cell's modulus a fifth too high. The moduli are Voigt's averages, an upper bound. Neighbours are counted within 1.32 times the cation's usual distance to its three nearest anions, and their means are over the cations. The mean bond length averages each kind of bond's median. The formation energy is from the elements' crystals and molecules, whose runs had their own cutoff and k-meshes, with no correction. The electrons' responses are plain r²SCAN's. The spectrum is of independent electrons on a finer mesh, with the empty bands raised by HSE06's shift. Tauc's line is fitted where α is 30,000 to 200,000 per cm, and no gap is given where it ends well below the cells' lowest transitions. The index is at 633 nm, from ε∞ in a finite field, with that spectrum's dispersion.", "check_against_measurements": {"summary": "Against measurements on dense films and bulk glasses of oxides and oxynitrides, this method's mean error, and its root-mean-square error in a change, were: density 1% low and 5% (45 cases); Young's modulus 18% low and 21% (29 cases); index 1% high and 3% (34 cases); dielectric constant κ 3% low and 37% (76 cases); Tauc gap 13% low and 23% (31 cases, and 1 with no value). Over amorphous materials of all sorts, they were 1% high and 2% for 50 bond lengths, and 1% high and 13% for 53 coordination numbers. No formation energy or thermal conductivity was compared.", "properties": {"density": {"bar": "met", "least_change_taken_as_resolved": "12%"}, "Young's modulus": {"bar": "missed, with an error in a change of 21% (23% among films), against a bar of 11% and 64% for predicting no change", "least_change_taken_as_resolved": "26%"}, "refractive index": {"bar": "missed, with an error in a change of 4.1% among films, against a bar of 3.5% and 19% for predicting no change", "least_change_taken_as_resolved": "7%"}, "dielectric constant κ": {"bar": "missed, with an error in a change of 37% (45% among films), against a bar of 15% and 90% for predicting no change", "least_change_taken_as_resolved": "57%"}, "Tauc gap": {"bar": "missed, with an error in a change of 23%, against a bar of 9% and 39% for predicting no change", "least_change_taken_as_resolved": "26%"}, "mean bond length": {"bar": "missed, with an error in a change of 2.7% among films, against a bar of 2% and 22% for predicting no change", "least_change_taken_as_resolved": "4%"}, "mean coordination number": {"bar": "missed, with an error in a change of 13% (15% among films), against a bar of 10% and 69% for predicting no change", "least_change_taken_as_resolved": "17%"}}}, "density_g_per_cm3": {"mean": 2.588, "standard_error": 0.019, "cells": 6}, "youngs_modulus_gpa": {"mean": 83.666, "standard_error": 3.332, "cells": 6}, "refractive_index": {"mean": 1.548, "standard_error": 0.005, "cells": 4}, "static_dielectric_constant": {"mean": 5.618, "standard_error": 0.175, "cells": 4}, "tauc_gap_ev": {"mean": 6.317, "standard_error": 0.054, "cells": 4}, "mean_coordination": {"mean": 4.152, "standard_error": 0.012, "cells": 6}, "mean_bond_length_angstrom": {"mean": 1.703, "standard_error": 0.002, "cells": 6}, "formation_energy_ev_per_atom": {"mean": -3.025, "standard_error": 0.002, "cells": 6}, "reuss_lower_bound_on_youngs_modulus_gpa": 62.49, "neighbours": {"Al": {"O": {"number": 4.312, "median_distance_angstrom": 1.793}}, "O": {"Al": {"number": 1.113, "median_distance_angstrom": 1.793}, "Si": {"number": 1.231, "median_distance_angstrom": 1.621}}, "Si": {"O": {"number": 4.018, "median_distance_angstrom": 1.621}}}, "spectrum": {"note": "Near and below the gap it includes the defect states that so fast a quench leaves.", "photon_energy_ev": [5.3, 5.8, 6.3, 6.8, 7.3, 7.8, 8.3, 8.8, 9.3], "epsilon_2": [0.0, 0.004, 0.012, 0.047, 0.147, 0.261, 0.427, 0.63, 0.795]}, "notes_on_the_results": {"remarks": ["HSE06's highest filled and lowest empty levels at Γ, which may be a defect's, lie 5.91, 5.89, 5.81, 5.85 eV apart in the cells. It puts the six levels on each side of the gap 1.15 eV further apart, on average, than r²SCAN does.", "Tauc's line is fitted to the cells' mean r²SCAN spectrum of independent electrons, raised by that much, where α is 30,000 to 200,000 cm⁻¹. α first reaches 10,000 cm⁻¹ at 6.85 eV and 100,000 cm⁻¹ at 8.30 eV.", "The cells' own indices are 1.556, 1.545, 1.536, 1.554, and those cells' mean density is 2.569 g/cm³."]}, "run_times": ["melt and quench on the learned potential PET-MAD-S 1.6, 3 runs (97 atoms): 6,291 to 6,544 s each on 4 vCPUs (AMD EPYC).", "r²SCAN+rVV10 relaxation in VASP, 6 runs (97 atoms): 187 to 283 s each on 16 vCPUs (AMD EPYC, Intel Xeon).", "r²SCAN response to a field in VASP, 4 runs (97 atoms): 554 to 899 s each on 16 vCPUs (AMD EPYC, Intel Xeon).", "r²SCAN+rVV10 force constants in VASP, 4 runs (97 atoms): 357 to 645 s each on 16 vCPUs (AMD EPYC, Intel Xeon).", "r²SCAN+rVV10 elastic constants in VASP, 6 runs (97 atoms): 476 to 868 s each on 16 vCPUs (AMD EPYC, Intel Xeon).", "HSE06 levels in VASP, 4 runs (97 atoms): 97 to 128 s each on 16 vCPUs (AMD EPYC).", "r²SCAN optical spectrum in VASP, 4 runs (97 atoms): 297 to 627 s each on 16 vCPUs (AMD EPYC, Intel Xeon).", "melt and quench on the learned potential PET-MAD-S 1.6 (with VASP's single points, to correct its pressure), 3 runs (97 atoms): 6,417 to 6,493 s each on 4 vCPUs (AMD EPYC).", "r²SCAN response to a field in VASP (again, by damped steps, as the Born charges had missed their sum rule), 2 runs (97 atoms): 1,303 to 1,658 s each on 16 vCPUs (AMD EPYC)."]}